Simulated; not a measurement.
{"formula": "K2Mg2TeO6", "space_group": "C2/m", "property": "Bader charges", "method": {"name": "r²SCAN, with Bader's analysis of the density", "program": "our DFT code", "known_error": "In our tests on over 100 crystals, our DFT code's and VASP's mean charges of an element differed by 0.01 e in the median, and by about 0.3 e at most, in perchlorates, where our DFT code's match a calculation with all the electrons."}, "notes": ["A Bader charge is not an oxidation state: in a salt it's usually smaller, and in an alloy it also counts how the atoms share the space.", "Our own script averages the atoms' charges, and gives any maximum of the density on a bond between two like atoms of a non-metal or metalloid to those atoms.", "The values leave out spin–orbit coupling.", "The remaining notes are on the crystal's structure and ground state.", "The gap in r²SCAN is typically 20 to 30% too narrow, by our tests."], "values": {"mean_charges_e": {"K": 0.85, "Mg": 1.75, "Te": 3.35, "O": -1.43}, "mean_basin_volumes_Å3": {"K": 18.2, "Mg": 4.8, "Te": 8.6, "O": 15.7}}, "structure": {"cell": {"a": 5.357, "b": 9.147, "c": 6.515, "beta": 107.88}, "sites": [["K", "4g", 0, 0.1745, 0], ["Mg", "4h", 0, 0.335, 0.5], ["Te", "2c", 0, 0, 0.5], ["O", "4i", 0.2445, 0, 0.3328], ["O", "8j", 0.2142, 0.1556, 0.6698]], "relaxed_in": "r²SCAN", "starting_structure": "a calculated one, made by putting other elements into a structure from the Materials Project or the Crystallography Open Database and relaxing it with the learned potential PET-OMat"}, "ground_state": {"method": "r²SCAN", "program": "our DFT code", "energy_above_hull_meV_per_atom": 0, "magnetic_order": "none"}, "notes_on_the_results": {"notes": ["The basins leave out 2% of the cell, where the density is under 0.001 electrons per bohr³."]}, "run_times": {"this_property": ["Our DFT code, r²SCAN single point with Bader charges (11 atoms, 240 k-points): 29 s on 4 vCPUs (Intel Xeon)."]}}